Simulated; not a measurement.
{"formula": "BaSr2(PO4)2", "space_group": "R-3m", "property": "Seebeck coefficient against doping and temperature", "of": {"carriers": "electrons"}, "method": {"name": "Boltzmann equation at a constant relaxation time, on HSE06's bands with spin–orbit coupling, as our own script fitted them to its levels and r²SCAN's", "program": "The DFT code and BoltzTraP2 26.3.1", "known_error": "In our only tests with gaps over 1 eV in r²SCAN, on three oxides and TiCoSb, whose gaps reach 2.2 eV, it fell short of all 14 measured coefficients, typically by a third."}, "notes": ["BoltzTraP2 interpolated the bands from 96 k-points that symmetry leaves distinct, and misses further points near the edges by about 3 meV.", "Each mass is that of one parabolic band with as many electrons and the same conductivity or Seebeck coefficient.", "The values without an axis are for grains of all orientations side by side.", "While one sign of carrier conducts, the coefficient depends on how the relaxation time changes with energy, and not on its length. The second set of values has scattering in proportion to the density of states, which in doped crystals missed measurements by more, nearly always falling short, and sometimes had the wrong sign.", "Doping only moves the Fermi level in the static crystal's bands, which is crude at 10²¹ per cm³. Phonon drag and polarons are left out, and whether the crystal can be so doped or so heated isn't calculated.", "The remaining notes are on the crystal's structure and ground state.", "The gap in r²SCAN is typically 20 to 30% too narrow, by our tests."], "structure": {"cell": {"a": 5.448, "c": 20.258}, "sites": [["Ba", "3a", 0, 0, 0], ["Sr", "6c", 0, 0, 0.208], ["P", "6c", 0, 0, 0.4101], ["O", "6c", 0, 0, 0.3341], ["O", "18h", 0.1541, 0.8459, 0.5636]], "relaxed_in": "r²SCAN", "starting_structure": "a calculated one from the Materials Project"}, "values": {"net_doping_per_cm3": [1e+18, 1e+19, 1e+20, 1e+21], "seebeck_coefficient_microvolt_per_K": {"300 K": [-395, -210, -115, -54], "600 K": [-567, -375, -219, -98], "900 K": [-670, -473, -289, -136]}, "seebeck_coefficient_with_scattering_by_density_of_states_microvolt_per_K": {"300 K": [-334, -150, 2, -30], "600 K": [-442, -248, -75, -31], "900 K": [-523, -327, -142, -45]}, "seebeck_coefficient_by_axis_microvolt_per_K": {"a": {"300 K": [-393, -207, -107, -61], "600 K": [-563, -371, -218, -109], "900 K": [-674, -477, -295, -146]}, "c": {"300 K": [-400, -216, -131, -41], "600 K": [-576, -383, -221, -77], "900 K": [-662, -465, -278, -111]}}, "conductivity_over_relaxation_time_1e18_per_ohm_m_s": {"300 K": [0.062, 0.61, 4.6, 29], "600 K": [0.045, 0.44, 3.8, 28], "900 K": [0.035, 0.34, 3.2, 26]}, "conductivity_over_relaxation_time_by_axis_1e18_per_ohm_m_s": {"a": {"300 K": [0.066, 0.64, 4.6, 28], "600 K": [0.045, 0.44, 3.8, 28], "900 K": [0.035, 0.35, 3.3, 28]}, "c": {"300 K": [0.055, 0.55, 4.6, 31], "600 K": [0.043, 0.43, 3.8, 27], "900 K": [0.033, 0.33, 3.1, 24]}}, "fermi_level_above_the_conduction_band_bottom_eV": {"300 K": [-0.05, 0.02, 0.13, 0.28], "600 K": [-0.18, -0.06, 0.07, 0.27], "900 K": [-0.36, -0.18, 0.0, 0.24]}, "conductivity_mass_in_electron_masses": {"300 K": [0.45, 0.46, 0.61, 0.97], "600 K": [0.63, 0.64, 0.74, 1.0], "900 K": [0.82, 0.82, 0.87, 1.1]}, "seebeck_mass_in_electron_masses": {"300 K": [0.47, 0.49, 0.92, 1.8], "600 K": [0.88, 0.92, 1.2, 1.8], "900 K": [1.3, 1.3, 1.4, 1.8]}, "highest_power_factor_over_relaxation_time_1e10_W_per_m_K2_s": {"300 K": 11, "600 K": 29, "900 K": 49}, "doping_at_that_power_factor_per_cm3": {"300 K": 5e+20, "600 K": 6e+20, "900 K": 9e+20}, "seebeck_coefficient_at_that_power_factor_microvolt_per_K": {"300 K": -88, "600 K": -129, "900 K": -143}, "with_a_coefficient_of_at_least_100_microvolt_per_K": {"highest_power_factor_over_relaxation_time_1e10_W_per_m_K2_s": {"300 K": 11}, "doping_at_that_power_factor_per_cm3": {"300 K": 3e+20}, "seebeck_coefficient_at_that_power_factor_microvolt_per_K": {"300 K": -100}}, "gap_of_these_bands_eV": 7.36}, "ground_state": {"method": "r²SCAN", "program": "dft", "energy_above_hull_meV_per_atom": 13, "magnetic_order": "none"}, "notes_on_the_results": {"notes": ["The bands are r²SCAN's, corrected by a fit to HSE06's own levels at 46 k-points. Near the edges the fit misses a point that is left out of it by about 4 meV, on average.", "The bands have a gap of 7.36 eV, against a gap of 6.38 eV in r²SCAN with spin–orbit coupling.", "Within 0.3 eV of their bottom, the conduction bands have minima at Γ (one valley), at the zone-boundary point k = (0, 0, 1.5) (one valley, 0.17 eV higher) and at the zone-boundary point k = (0, 0, 1.5) (one valley, 0.19 eV higher). Here k is in the reciprocal axes of the conventional cell. Valleys with a barrier of under 15 meV between them count as one.", "The highest power factor is sought among the dopings of 10¹⁷ to 10²¹ per cm³ that give the coefficient the carriers' own sign, and leave the Fermi level within 0.5 eV of the gap. At 300 K its coefficient is under 100 μV/K in size, so the carriers' own conduction of heat would leave a poor thermoelectric."]}, "run_times": {"this_property": ["r²SCAN+SOC single point with band energies, 5 runs (13 atoms, 108 k-points): from 10 s (bands at 21 k-points) to 25 s (bands at 89 k-points) on 16 vCPUs (Intel Xeon), summing to 78 s.", "Gaussian-process model of a hybrid's correction to the bands, 3 runs: 1 to 2 s each on 4 vCPUs (AMD EPYC), summing to 5 s.", "HSE06+SOC single point with band energies, 2 runs (13 atoms, 25 k-points, light settings): 84 s (bands at 23 k-points) and 2.5 min (bands at 18 k-points) on 16 vCPUs.", "BoltzTraP2, band interpolation and Boltzmann transport (13 atoms, 14 bands, 96 irreducible k-points): 7 s on 4 vCPUs (AMD EPYC).", "BoltzTraP2, band interpolation and search for valleys (13 atoms, 14 bands, 96 irreducible k-points): 3 s on 4 vCPUs (AMD EPYC).", "Together these used 84 vCPU-minutes."]}}